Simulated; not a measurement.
{"material": "amorphous Al₅₄Ta₄₆ oxide", "family": "amorphous high-κ oxides", "design": {"base": "Al", "second": "Ta", "second_percent": 46, "third": null, "third_percent": 0, "fourth": null, "fourth_percent": 0, "nitrogen": 0}, "nominal_atomic_percent": {"Al": 18.24, "O": 66.22, "Ta": 15.54}, "method": "One cell of this glass, which learned potentials quenched from the melt and DFT then relaxed. One cell's values scatter about the glass's. Springs kept the hot anions from pairing. So fast a quench leaves more disorder than a real glass has, and the composition may really crystallise or unmix. VASP then calculated the cells in r²SCAN+rVV10 at one k-point, without spin. A cell counts as relaxed if no force is over 0.15 eV/Å. A learned potential proposes how the ions follow a strain or a field, and directions in which it slides are pinned. That can leave one cell's modulus a fifth too high. The moduli are Voigt's averages, an upper bound. Neighbours are counted within 1.32 times the cation's usual distance to its three nearest anions, and their means are over the cations. The mean bond length averages each kind of bond's median. The formation energy is from the elements' crystals and molecules, whose runs had their own cutoff and k-meshes, with no correction. The electrons' responses are plain r²SCAN's. The spectrum is of independent electrons on a finer mesh, with the empty bands raised by HSE06's shift. Tauc's line is fitted where α is 30,000 to 200,000 per cm, and no gap is given where it ends well below the cells' lowest transitions. The index is at 633 nm, from ε∞ in a finite field, with that spectrum's dispersion.", "check_against_measurements": {"summary": "Against measurements on dense films and bulk glasses of oxides and oxynitrides, this method's mean error, and its root-mean-square error in a change, were: density 1% low and 5% (45 cases); Young's modulus 18% low and 21% (29 cases); index 1% high and 3% (34 cases); dielectric constant κ 3% low and 37% (76 cases); Tauc gap 13% low and 23% (31 cases, and 1 with no value). Over amorphous materials of all sorts, they were 1% high and 2% for 50 bond lengths, and 1% high and 13% for 53 coordination numbers. No formation energy or thermal conductivity was compared.", "properties": {"density": {"bar": "met", "least_change_taken_as_resolved": "12%"}, "Young's modulus": {"bar": "missed, with an error in a change of 21% (23% among films), against a bar of 11% and 64% for predicting no change", "least_change_taken_as_resolved": "26%"}, "refractive index": {"bar": "missed, with an error in a change of 4.1% among films, against a bar of 3.5% and 19% for predicting no change", "least_change_taken_as_resolved": "7%"}, "dielectric constant κ": {"bar": "missed, with an error in a change of 37% (45% among films), against a bar of 15% and 90% for predicting no change", "least_change_taken_as_resolved": "57%"}, "Tauc gap": {"bar": "missed, with an error in a change of 23%, against a bar of 9% and 39% for predicting no change", "least_change_taken_as_resolved": "26%"}, "mean bond length": {"bar": "missed, with an error in a change of 2.7% among films, against a bar of 2% and 22% for predicting no change", "least_change_taken_as_resolved": "4%"}, "mean coordination number": {"bar": "missed, with an error in a change of 13% (15% among films), against a bar of 10% and 69% for predicting no change", "least_change_taken_as_resolved": "17%"}}}, "atoms_in_the_cell": {"Al": 18, "O": 67, "Ta": 16}, "density_g_per_cm3": 5.766, "youngs_modulus_gpa": 107.912, "mean_coordination": 5.088, "mean_bond_length_angstrom": 1.887, "formation_energy_ev_per_atom": -3.116, "static_dielectric_constant": 11.592, "refractive_index": 1.874, "tauc_gap_ev": 5.165, "bulk_modulus_gpa": 80.327, "shear_modulus_gpa": 42.282, "electronic_dielectric_constant": 3.408, "hse06_gap_between_levels_at_gamma_ev": 4.933, "failures": [], "structure_from_the_learned_potential": {"cubic_cell_side_angstrom": 10.878, "positions_angstrom": {"Al": [[6.483, 2.47, 9.042], [6.733, 5.415, 4.394], [4.905, 10.564, 8.733], [8.753, 9.841, 2.0], [4.735, 4.491, 6.206], [1.836, 5.154, 5.672], [4.636, 2.529, 1.126], [7.771, 1.737, 0.738], [7.769, 8.46, 4.766], [1.111, 4.756, 8.737], [1.105, 5.865, 2.733], [3.651, 1.334, 6.652], [9.58, 2.775, 9.024], [7.008, 6.46, 6.957], [2.627, 6.297, 10.69], [0.878, 7.873, 8.922], [6.974, 4.626, 1.411], [8.214, 3.865, 6.759]], "O": [[3.808, 1.09, 8.415], [0.611, 4.046, 2.549], [3.951, 9.89, 10.198], [3.467, 2.317, 10.72], [9.927, 3.231, 7.067], [6.518, 4.719, 6.507], [2.762, 4.79, 9.565], [1.956, 8.017, 0.195], [7.667, 3.031, 2.037], [3.399, 5.612, 6.475], [10.621, 6.19, 1.514], [0.459, 5.976, 4.748], [2.027, 0.971, 6.284], [9.378, 7.882, 5.066], [9.138, 1.694, 10.496], [3.515, 3.162, 2.534], [7.683, 0.322, 1.707], [6.314, 2.088, 10.744], [5.068, 1.083, 2.031], [5.226, 3.655, 8.883], [10.71, 1.37, 8.614], [6.936, 0.923, 4.09], [1.6, 9.723, 4.536], [8.139, 4.282, 4.477], [7.946, 3.24, 8.501], [7.804, 7.805, 7.8], [4.959, 0.699, 5.732], [2.586, 5.048, 3.924], [6.871, 6.986, 5.214], [9.065, 10.154, 8.697], [1.342, 3.346, 5.364], [8.761, 5.64, 6.85], [7.566, 9.144, 3.149], [1.481, 1.288, 3.317], [3.965, 3.037, 6.741], [9.245, 9.685, 0.294], [2.616, 5.568, 1.466], [8.232, 5.048, 0.288], [9.566, 7.385, 9.845], [5.514, 9.213, 1.474], [1.657, 3.072, 8.151], [10.857, 7.91, 7.419], [2.8, 9.821, 2.012], [6.314, 9.593, 9.449], [1.612, 7.532, 3.009], [0.808, 5.432, 7.144], [9.778, 1.864, 3.676], [6.505, 5.72, 2.672], [7.352, 9.797, 5.868], [3.236, 7.943, 5.409], [7.131, 7.629, 10.753], [4.21, 7.103, 2.973], [5.43, 6.795, 7.688], [5.09, 4.641, 4.422], [4.472, 9.424, 7.471], [10.473, 4.184, 9.68], [0.876, 0.316, 0.415], [0.797, 9.575, 9.453], [4.315, 6.917, 10.659], [0.87, 6.254, 9.802], [7.766, 2.251, 5.933], [4.711, 9.719, 3.906], [10.421, 0.672, 5.84], [10.152, 10.072, 2.981], [6.362, 0.926, 8.061], [2.572, 7.596, 8.464], [5.249, 4.237, 1.176]], "Ta": [[1.855, 3.122, 3.448], [8.145, 8.656, 9.349], [5.919, 10.537, 2.816], [4.228, 5.281, 2.665], [2.964, 8.577, 3.631], [5.427, 8.367, 10.757], [3.486, 3.051, 9.031], [6.722, 0.609, 6.157], [3.869, 7.659, 7.153], [2.255, 9.811, 0.263], [0.544, 2.022, 6.82], [0.32, 0.085, 4.192], [10.256, 6.684, 6.181], [9.909, 5.788, 10.781], [10.337, 10.874, 10.019], [8.136, 2.473, 3.879]]}}, "structure_relaxed_by_dft": {"cubic_cell_side_angstrom": 10.864, "positions_angstrom": {"Al": [[6.479, 2.473, 9.034], [6.723, 5.402, 4.408], [4.887, 10.55, 8.696], [8.78, 9.852, 2.034], [4.723, 4.466, 6.197], [1.832, 5.143, 5.655], [4.645, 2.525, 1.113], [7.772, 1.765, 0.763], [7.778, 8.45, 4.778], [1.116, 4.735, 8.724], [1.101, 5.849, 2.745], [3.601, 1.312, 6.598], [9.547, 2.784, 9.008], [7.006, 6.459, 6.968], [2.605, 6.284, 10.68], [0.897, 7.895, 9.039], [6.973, 4.641, 1.395], [8.187, 3.874, 6.699]], "O": [[3.74, 1.058, 8.362], [0.612, 4.023, 2.541], [3.951, 9.881, 10.162], [3.49, 2.264, 10.686], [9.896, 3.234, 6.992], [6.491, 4.73, 6.496], [2.762, 4.763, 9.559], [1.846, 8.035, 0.058], [7.66, 3.06, 2.046], [3.393, 5.579, 6.485], [10.593, 6.159, 1.535], [0.469, 5.986, 4.742], [1.982, 0.973, 6.158], [9.387, 7.899, 5.106], [9.126, 1.728, 10.492], [3.529, 3.157, 2.508], [7.734, 0.371, 1.759], [6.321, 2.106, 10.741], [5.093, 1.094, 2.031], [5.217, 3.646, 8.851], [10.684, 1.409, 8.599], [6.936, 0.906, 4.115], [1.624, 9.678, 4.544], [8.128, 4.266, 4.533], [7.93, 3.237, 8.458], [7.828, 7.793, 7.794], [4.928, 0.684, 5.706], [2.59, 5.034, 3.913], [6.867, 6.98, 5.218], [9.036, 10.185, 8.701], [1.341, 3.35, 5.351], [8.746, 5.635, 6.861], [7.581, 9.14, 3.161], [1.489, 1.267, 3.297], [3.956, 3.008, 6.719], [9.249, 9.707, 0.318], [2.598, 5.565, 1.469], [8.214, 5.04, 0.246], [9.599, 7.422, 9.894], [5.576, 9.236, 1.435], [1.654, 3.058, 8.125], [10.846, 7.856, 7.513], [2.806, 9.739, 1.953], [6.314, 9.573, 9.406], [1.614, 7.52, 2.967], [0.804, 5.4, 7.128], [9.785, 1.862, 3.737], [6.508, 5.701, 2.683], [7.31, 9.761, 5.874], [3.243, 7.882, 5.39], [7.116, 7.6, 10.709], [4.23, 7.096, 2.956], [5.438, 6.805, 7.724], [5.078, 4.633, 4.419], [4.448, 9.404, 7.443], [10.456, 4.172, 9.639], [0.878, 0.356, 0.434], [0.806, 9.665, 9.39], [4.275, 6.92, 10.69], [0.873, 6.199, 9.804], [7.708, 2.251, 5.933], [4.695, 9.697, 3.878], [10.374, 0.631, 5.894], [10.177, 10.07, 3.018], [6.307, 0.935, 8.072], [2.557, 7.561, 8.454], [5.25, 4.241, 1.155]], "Ta": [[1.865, 3.101, 3.44], [8.149, 8.651, 9.345], [5.933, 10.518, 2.815], [4.234, 5.27, 2.65], [2.974, 8.55, 3.618], [5.414, 8.361, 10.718], [3.481, 3.026, 8.998], [6.687, 0.594, 6.157], [3.857, 7.625, 7.152], [2.239, 9.844, 0.219], [0.513, 2.03, 6.802], [0.354, 0.086, 4.249], [10.263, 6.683, 6.218], [9.914, 5.774, 10.769], [10.309, 0.039, 10.018], [8.127, 2.458, 3.884]]}}, "run_times": ["melt and quench on the learned potential PET-MAD-S 1.6 (with VASP's single points, to correct its pressure), 6 runs (100 to 101 atoms): 5,071 to 5,783 s each on 4 vCPUs (AMD EPYC).", "r²SCAN+rVV10 relaxation in VASP, 6 runs (100 to 101 atoms): 364 to 893 s each on 16 vCPUs (AMD EPYC, Intel Xeon).", "r²SCAN response to a field in VASP, 4 runs (100 to 101 atoms): 1,147 to 2,173 s each on 16 vCPUs (AMD EPYC, Intel Xeon).", "r²SCAN+rVV10 force constants in VASP, 4 runs (100 to 101 atoms): 741 to 836 s each on 16 vCPUs (AMD EPYC, Intel Xeon).", "r²SCAN+rVV10 elastic constants in VASP, 6 runs (100 to 101 atoms): 642 to 1,228 s each on 16 vCPUs (AMD EPYC, Intel Xeon).", "HSE06 levels in VASP, 4 runs (100 to 101 atoms): 156 to 222 s each on 16 vCPUs (AMD EPYC, Intel Xeon).", "r²SCAN optical spectrum in VASP, 4 runs (100 to 101 atoms): 575 to 915 s each on 16 vCPUs (AMD EPYC)."]}